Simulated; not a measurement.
{"formula": "TiMn4Co10Ga5", "space_group": "R-3m", "property": "electric field gradients and quadrupole couplings", "method": {"name": "r²SCAN", "program": "dft", "known_error": "In our tests on 74 crystals, none a known magnet or with a U, 83 quadrupole couplings lay typically 10% from the measured ones, but small ones can be far off, and in four salts with nearly degenerate d orbitals Fe's Mössbauer splittings were mostly 1.6 to 3 times too large."}, "notes": ["The gradients are for atoms at rest. Vzz is the tensor's principal value of largest size. A coupling is the size of eQVzz/h, for the isotope's tabulated quadrupole moment Q (Stone, IAEA, INDC(NDS)-0833, 2021). A site's number counts its element's sites in the structure's order.", "The gradients are those of the magnetic state, whose order, uneven filling of the orbitals or slight distortion can give a site a gradient or an asymmetry that the structure's symmetry forbids. Where it makes a site's atoms differ, the largest is given. An NQR line leaves out the hyperfine field of that order, which would split it.", "The remaining notes are on the crystal's structure and ground state.", "r²SCAN can give a metal moments that are too large, or that the real one lacks, and can choose the wrong order."], "caution": "Some of these results are doubtful; see the notes after them.", "values": {"sites": {"Ti": {"Vzz_1e21_V_per_m2": -0.17, "asymmetry": 0.0, "isotope": "49Ti", "quadrupole_coupling_size_MHz": 0.989, "highest_NQR_line_MHz": 0.212}, "Mn1": {"Vzz_1e21_V_per_m2": 0.5, "asymmetry": 0.0, "isotope": "55Mn", "quadrupole_coupling_size_MHz": 3.97, "highest_NQR_line_MHz": 1.19}, "Mn2": {"Vzz_1e21_V_per_m2": -0.07, "asymmetry": 0.0, "isotope": "55Mn", "quadrupole_coupling_size_MHz": 0.576, "highest_NQR_line_MHz": 0.173}, "Co1": {"Vzz_1e21_V_per_m2": 1.15, "asymmetry": 0.0, "isotope": "59Co", "quadrupole_coupling_size_MHz": 11.7, "highest_NQR_line_MHz": 2.51}, "Co2": {"Vzz_1e21_V_per_m2": 1.78, "asymmetry": 0.0, "isotope": "59Co", "quadrupole_coupling_size_MHz": 18.1, "highest_NQR_line_MHz": 3.87}, "Co3": {"Vzz_1e21_V_per_m2": 0.3, "asymmetry": 0.0, "isotope": "59Co", "quadrupole_coupling_size_MHz": 3.04, "highest_NQR_line_MHz": 0.651}, "Co4": {"Vzz_1e21_V_per_m2": -1.03, "asymmetry": 0.0, "isotope": "59Co", "quadrupole_coupling_size_MHz": 10.5, "highest_NQR_line_MHz": 2.24}, "Co5": {"Vzz_1e21_V_per_m2": 0.37, "asymmetry": 0.0, "isotope": "59Co", "quadrupole_coupling_size_MHz": 3.73, "highest_NQR_line_MHz": 0.799}, "Ga1": {"Vzz_1e21_V_per_m2": -0.16, "asymmetry": 0.0, "Vzz_axis": "along c (towards a neighbouring Co)", "isotope": "69Ga", "quadrupole_coupling_size_MHz": 0.659, "highest_NQR_line_MHz": 0.329}, "Ga2": {"Vzz_1e21_V_per_m2": 1.23, "asymmetry": 0.0, "Vzz_axis": "along c (towards a neighbouring Co)", "isotope": "69Ga", "quadrupole_coupling_size_MHz": 5.1, "highest_NQR_line_MHz": 2.55}, "Ga3": {"Vzz_1e21_V_per_m2": -0.13, "asymmetry": 0.0, "Vzz_axis": "along c (towards a neighbouring Co)", "isotope": "69Ga", "quadrupole_coupling_size_MHz": 0.548, "highest_NQR_line_MHz": 0.274}}}, "structure": {"cell": {"a": 4.039, "c": 49.542}, "sites": [["Ti", "3a", 0, 0, 0], ["Mn", "6c", 0, 0, 0.2011], ["Mn", "6c", 0, 0, 0.4004], ["Co", "6c", 0, 0, 0.05], ["Co", "6c", 0, 0, 0.151], ["Co", "6c", 0, 0, 0.2498], ["Co", "6c", 0, 0, 0.3501], ["Co", "6c", 0, 0, 0.4504], ["Ga", "3b", 0, 0, 0.5], ["Ga", "6c", 0, 0, 0.1001], ["Ga", "6c", 0, 0, 0.2991]], "relaxed_in": "r²SCAN", "starting_structure": "a guess, made by putting other elements into another crystal's structure, and relaxing or resizing it with learned potentials"}, "ground_state": {"method": "r²SCAN", "program": "dft", "energy_above_hull_meV_per_atom": 0, "magnetic_order": "antiferromagnetic", "kind_of_order_is_decided_in_this_method": false}, "notes_on_the_results": {"notes": ["At Ga1, a coarser mesh of k-points changes the gradient by 6%.", "At Ga3, a coarser mesh of k-points changes the gradient by 20%.", "By Löwdin's projections, Ga1's p orbital along the axis of Vzz holds 0.97 electrons, and the two across it 0.97 each on average; Ga2's p orbital along the axis of Vzz holds 0.93 electrons, and the two across it 0.96 each on average; Ga3's p orbital along the axis of Vzz holds 0.96 electrons, and the two across it 0.96 each on average. These counts move charge from anions to cations, so they compare only between sites with like neighbours, and to about 0.03 electron. In our tests an imbalance of under 0.2 electron followed the gradient poorly.", "At Ti, Mn1, Mn2, Co1, Co2, Co3, Co4 and Co5, a coarser mesh of k-points may change the gradient by up to a quarter, or by 0.04 × 10²¹ V/m² where it is small.", "The remaining notes are on the crystal's structure and ground state.", "The magnetic order is undecided, since the lowest states are too close to rank with confidence."]}, "run_times": {"this_property": ["r²SCAN single point with electric field gradients, 2 runs (40 atoms, spin-polarised): 1.9 min (100 k-points) and 3.6 min (289 k-points) on 16 vCPUs (AMD EPYC).", "r²SCAN single point (40 atoms, 625 k-points, spin-polarised): 9.8 min on 16 vCPUs (AMD EPYC).", "Together these used 4.1 vCPU-hours."]}}